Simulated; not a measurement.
{"formula": "BeAlSiO4(OH)", "space_group": "P2_1/c", "property": "the electronic and static permittivities, Born charges and optical vibrations at Γ", "method": {"name": "the dielectric response, starting from the crystal as relaxed in PBE0", "program": "our DFT code", "run_in": "PBE0", "as_run": ["Our DFT code calculated the response to a field and the vibrations at Γ by perturbation theory in PBE0, for the relaxed crystal. The force constants come from a coarser k-mesh than usual, and are corrected by the change that r²SCAN shows between the two."], "by_quantity": ["birefringence: PBE0, of the electrons alone, at long wavelengths; in size", "refractive index: PBE0, of the electrons alone, at long wavelengths"], "in_general": "Perturbation theory gives the electronic permittivity and, except in most magnets, the Born charges. Where it can't take the ground state's functional, another stands in. Harmonic vibrations give the ions' part. Against measurements, r²SCAN's electronic permittivity was typically 5% off (HSE06's 2%), at worst 31% high or 66% low, and the top frequency 3%. Across 120 crystals, r²SCAN's static permittivity was typically 4% off below 20, and 21% above. Our DFT code gives the electrons' response and force constants. A repeat uses VASP. Our own scripts take slopes where runs give only forces or Berry phases, impose symmetry and sum rules, find the modes, and apply Gonze and Lee's formulas."}, "notes": ["Our DFT code calculated the response to a field and the vibrations at Γ by perturbation theory in PBE0, for the relaxed crystal. The force constants come from a coarser k-mesh than usual, and are corrected by the change that r²SCAN shows between the two."], "structure": {"cell": {"a": 4.631, "b": 14.338, "c": 4.777, "beta": 100.28}, "sites": [["Be", "4e", 0.0429, 0.1989, 0.3261], ["Al", "4e", 0.4578, 0.5549, 0.2489], ["H", "4e", 0.5115, 0.2039, 0.4752], ["Si", "4e", 0.0367, 0.6005, 0.6768], ["O", "4e", 0.0251, 0.7001, 0.8431], ["O", "4e", 0.1525, 0.6233, 0.3794], ["O", "4e", 0.2643, 0.5329, 0.8816], ["O", "4e", 0.2875, 0.0527, 0.8997], ["O", "4e", 0.3777, 0.1676, 0.3408]], "relaxed_in": "PBE0", "starting_structure": "a measured one from the Crystallography Open Database"}, "values": {"electronic_permittivity": 2.69, "static_permittivity": 6.5, "refractive_index": 1.641, "birefringence": 0.02, "lowest_optical_vibration_at_Γ_in_cm⁻¹": 92, "highest_vibration_at_Γ_without_the_longitudinal_shift_in_cm⁻¹": 3802, "highest_vibration_at_Γ_with_the_longitudinal_shift_in_cm⁻¹": 3802}, "notes_on_the_results": {"notes": ["Electronic permittivity ε∞, with the ions held: 2.68 along b, and from 2.67 to 2.73 in the plane of a and c, with a mean of 2.69. Well below the gap and above the vibrations, the mean gives a refractive index of 1.641, and the birefringence is 0.020.", "Born charges in e, as means over directions, with their range over an element's sites: Be +1.89, Al +3.05, H +0.49, Si +3.23, O −1.84 to −1.42.", "Static permittivity, with the ions free and the cell held: 6.47 along b, and from 5.89 to 7.15 in the plane of a and c, with a mean of 6.50. Of the 3.81 that the ions add to the mean, 0.68 comes from the vibration at 393 cm⁻¹ (kinetic energy 61% O and 34% Al) and 0.31 from that at 442 cm⁻¹ (80% O and 10% Al). The polar vibrations' mean frequency, weighted by what each adds and taken over inverse squares, is 505 cm⁻¹. That leaves out those under 310 cm⁻¹, which together add only 0.04.", "Optical vibrations at Γ, without the longitudinal shift, run from 92 to 3802 cm⁻¹, and number 105. The lowest one's kinetic energy is 55% O, 22% Al and 20% Si, and the highest one's 94% H. With the field that a long polar wave brings, the highest frequency in any direction is 3802 cm⁻¹."]}, "run_times": {"this_calculation": ["Our DFT code, PBE0 DFPT Γ-point phonons with their ground state (36 atoms, 16 k-points): 50 min on 16 vCPUs (Intel Xeon).", "Our DFT code, r²SCAN DFPT Γ-point phonons with their ground state, 2 runs (36 atoms): 47 s (16 k-points) and 1.7 min (30 k-points) on 16 vCPUs (Intel Xeon).", "Our DFT code, PBE0 single point (36 atoms, 10 k-points): 15 s on 16 vCPUs (Intel Xeon).", "Our DFT code, PBE0 DFPT permittivity and Born charges with their ground state (36 atoms, 10 k-points): 4.0 min on 16 vCPUs (AMD EPYC).", "Together these used 15 vCPU-hours."]}}